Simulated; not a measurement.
{"formula": "CsLiTcI6", "space_group": "P312", "property": "altermagnetism and spin splitting", "method": {"name": "r²SCAN+rVV10", "program": "dft", "known_error": "Its classing of a given order agreed with a second analysis for all 137 antiferromagnets in our tests, so it is as sure as the calculated order and structure."}, "notes": ["These values belong to the calculated collinear order, which may well not be the real one, and another order would have others.", "The values leave out spin–orbit coupling.", "The remaining notes are on the crystal's structure and ground state.", "Without a U, the gap in r²SCAN+rVV10 of a compound with moments on an open d shell can be several times too narrow.", "With spin–orbit coupling a gap in r²SCAN+rVV10 is usually too narrow, so it needn't be nearer the real one than the gap without.", "r²SCAN+rVV10 can choose the wrong magnetic order, or give one to a crystal that really has none."], "structure": {"cell": {"a": 7.273, "c": 8.622}, "sites": [["Cs", "1a", 0, 0, 0], ["Li", "1d", "1/3", "2/3", 0.5], ["Tc", "1f", "2/3", "1/3", 0.5], ["I", "6l", 0.3688, 0.0178, 0.6842]], "relaxed_in": "r²SCAN+rVV10", "starting_structure": "a calculated one from the Alexandria database"}, "values": {"is_altermagnet": false, "largest_spin_moment_within_a_sphere_μB": 2.32}, "ground_state": {"method": "r²SCAN+rVV10", "program": "dft", "energy_above_hull_meV_per_atom": 91, "magnetic_order": "antiferromagnetic"}, "notes_on_the_results": {"notes": ["In the calculated order, spins are opposed in 2/3 of the Tc–Tc pairs at 7.27 Å and in all at 8.62 Å. The real crystal's pattern can be another.", "It isn't an altermagnet, since a translation takes one spin's atoms to the other's, which makes the two spins' bands the same at every k-point. None of the orders that were searched is one."]}}